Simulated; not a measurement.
{"material": "monolayer TiS₃ on Ti(10-11)", "family": "contacts to monolayer semiconductors", "design": {"channel": "TiS3", "contact": "Ti", "face": "(10-11)"}, "system": "monolayer TiS₃ on Ti(10-11)", "channel": "TiS₃", "contact": "Ti", "contact_structure": "hcp", "contact_face": "(10-11)", "method": "One unstrained sheet on a slab of the contact, relaxed in r²SCAN+rVV10 by our DFT code, with 0.1 eV of Gaussian smearing, from a structure that the learned potential PET-MAD had chosen and relaxed. The free sheet's HSE06 band edges, with spin–orbit shifts from r²SCAN in VASP, are placed by the electrostatic potential at the sheet's innermost atoms. The values are the cells' weighted mean.", "check_against_measurements": {"summary": "Against published spectra of 18 monolayers on clean conductors (such as those of Bruix et al.), hole barriers were 0.20 eV off (root mean square, and 0.64 at worst), and the change from one channel to another 0.13 eV off, while three monolayer transistors' electron barriers (Xing et al. and Liu et al.) were 0.16 to 0.63 eV under the calculated ones. The change from one contact to another is much less sure: in those spectra it was 0.23 eV off, no better than predicting no change (0.20), and in devices, mostly of thicker flakes that were calculated as one sheet, it was 0.34 eV off against 0.42, a gain that rests on one laboratory's series, with only 5 of 14 large calculated changes measured at half their size or more. One more measured contact gave no result, as its relaxation didn't settle. A later comparison, with one spectrum each of MoSSe, WSSe, PtTe₂, phosphorene, arsenene and PbI₂ (such as that of Sakano et al.), was worse: their hole barriers were 0.38 eV off (0.73 for phosphorene), and a change of channel 0.41 eV, against 0.73 for predicting none. Beyond those, only the dichalcogenides of Mo and W, PtSe₂, InSe and GaSe were compared. The other properties, the metallic compounds and most of the other contacts weren't.", "properties": {"electron barrier": {"bar": "missed, with an error of 0.23 eV in a change of contact in spectra, against 0.20 for predicting no change, though it met the bar in devices and, over all the spectra, for a change of channel", "least_change_taken_as_resolved": "0.45 eV"}, "hole barrier": {"bar": "missed, with an error of 0.23 eV in a change of contact in spectra, against 0.20 for predicting no change, though it met the bar in devices and, over all the spectra, for a change of channel", "least_change_taken_as_resolved": "0.45 eV"}}, "failed": {"a barrier's change between two contacts, against spectra": "an error in a change of 0.23 eV, against a bar of 0.40 and 0.20 for predicting no change, though it beat that against devices"}}, "limits": "This is an ideal, clean and static contact to an undoped sheet, unlike a metal that is evaporated straight onto one. The free sheet's edges are moved rigidly, which leaves out the contact's screening of the gap and the mixing of their states. Barriers read from transistors can be far lower. Only pure Fe, Co and Ni have spin, and no charge density wave is looked for, though a contact's free top layer can relax into one. The sheet can shift one thin slab's work function by up to about 0.3 eV.", "caution": "Some of these results are doubtful; see the notes after them.", "definitions": "The electron barrier is the sheet's conduction edge less the Fermi level, and the hole barrier the Fermi level less its valence edge. The spacing is between the two facing planes of atoms. The work of separation parts the two without letting either relax.", "free_sheet": {"structure": "ZrSe₃ type", "lattice_A": [3.401, 5.006], "ionisation_energy_eV": 5.817, "electron_affinity_eV": 4.702}, "values": {"electron_barrier_eV": 0.022, "hole_barrier_eV": 1.094, "work_function_of_slab_underside_eV": 4.195, "vacuum_level_change_on_adding_sheet_eV": 0.673, "rigid_work_of_separation_J_per_m2": 7.5, "spacing_between_outer_planes_A": 1.29}, "cells": [{"contact_thickness": "8 planes", "contact_strains": [-0.0027, -0.0175], "area_A2": 136.2, "weight": 0.5, "values": {"electron_barrier_eV": 0.04, "hole_barrier_eV": 1.075, "work_function_of_slab_underside_eV": 4.195, "vacuum_level_change_on_adding_sheet_eV": 0.684, "rigid_work_of_separation_J_per_m2": 6.866, "spacing_between_outer_planes_A": 1.478}, "largest_force_eV_per_A": 0.078, "structure_from_learned_potential": {"cell_A": [[-6.802, 0.0, 0.0], [-3.401, -20.024, 0.0], [0.0, 0.0, 28.593]], "symbols": ["Ti", "Ti", "S", "S", "S", "S", "S", "S", "Ti", "Ti", "S", "S", "S", "S", "S", "S", "Ti", "Ti", "S", "S", "S", "S", "S", "S", "Ti", "Ti", "S", "S", "S", "S", "S", "S", "Ti", "Ti", "S", "S", "S", "S", "S", "S", "Ti", "Ti", "S", "S", "S", "S", "S", "S", "Ti", "Ti", "S", "S", "S", "S", "S", "S", "Ti", "Ti", "S", "S", "S", "S", "S", "S", "Ti", "Ti", "Ti", "Ti", "Ti", "Ti", "Ti", "Ti", "Ti", "Ti", "Ti", "Ti", "Ti", "Ti", "Ti", "Ti", "Ti", "Ti", "Ti", "Ti", "Ti", "Ti", "Ti", "Ti", "Ti", "Ti", "Ti", "Ti", "Ti", "Ti", "Ti", "Ti", "Ti", "Ti", "Ti", "Ti", "Ti", "Ti", "Ti", "Ti", "Ti", "Ti", "Ti", "Ti", "Ti", "Ti", "Ti", "Ti", "Ti", "Ti", "Ti", "Ti", "Ti", "Ti", "Ti", "Ti", "Ti", "Ti", "Ti", "Ti", "Ti", "Ti", "Ti", "Ti", "Ti", "Ti", "Ti", "Ti", "Ti", "Ti", "Ti", "Ti"], "positions_A": [[-12.868, -26.131, 20.07], [-11.157, -23.774, 17.487], [-14.726, -25.035, 15.29], [-11.181, -25.174, 21.59], [-12.895, -22.94, 16.044], [-11.246, -22.114, 21.591], [-12.909, -23.662, 19.214], [-11.167, -26.127, 18.249], [-12.956, -21.115, 20.105], [-11.358, -18.843, 17.291], [-14.576, -20.417, 15.289], [-11.258, -20.078, 21.581], [-13.122, -17.779, 15.759], [-11.382, -17.175, 21.356], [-13.043, -18.669, 19.014], [-11.276, -21.166, 18.317], [-13.072, -16.149, 19.862], [-11.346, -13.636, 17.233], [-13.698, -14.831, 15.609], [-11.387, -15.138, 21.384], [-12.321, -12.309, 15.479], [-11.185, -12.156, 21.433], [-12.974, -13.626, 19.012], [-11.398, -16.171, 18.086], [-9.475, -26.141, 20.066], [-7.844, -23.762, 17.501], [-10.85, -25.012, 15.264], [-7.782, -25.171, 21.586], [-9.524, -22.542, 16.172], [-7.856, -22.11, 21.593], [-9.518, -23.657, 19.25], [-7.758, -26.134, 18.261], [-9.559, -21.105, 20.084], [-7.932, -18.868, 17.294], [-11.504, -20.432, 15.316], [-7.866, -20.077, 21.58], [-9.701, -17.868, 15.616], [-7.969, -17.143, 21.368], [-9.635, -18.677, 18.997], [-7.842, -21.179, 18.314], [-9.685, -16.148, 19.886], [-7.974, -13.661, 17.412], [-10.405, -14.964, 15.461], [-7.979, -15.117, 21.361], [-8.969, -12.403, 15.652], [-7.796, -12.175, 21.414], [-9.675, -13.641, 18.998], [-8.011, -16.149, 18.095], [-9.493, -11.111, 19.935], [-7.696, -8.619, 17.352], [-10.661, -9.856, 15.331], [-7.799, -10.14, 21.465], [-9.274, -7.425, 15.692], [-7.761, -7.185, 21.52], [-9.426, -8.615, 19.057], [-7.768, -11.104, 18.187], [-6.09, -11.104, 19.957], [-4.304, -8.62, 17.363], [-7.503, -9.945, 15.335], [-4.386, -10.121, 21.462], [-5.886, -7.608, 15.836], [-4.365, -7.182, 21.523], [-6.043, -8.635, 19.07], [-4.392, -11.092, 18.142], [-1.785, -14.121, 14.083], [-4.723, -18.418, 14.058], [-0.69, -7.129, 14.11], [-3.721, -11.754, 13.952], [-6.641, -16.309, 13.877], [0.543, -0.596, 13.893], [-2.596, -4.948, 13.928], [-5.681, -9.417, 13.946], [-4.439, -2.724, 14.378], [-7.188, -11.741, 13.866], [-3.237, -16.296, 13.69], [-5.952, -4.914, 13.462], [-2.246, -9.338, 13.715], [-5.198, -14.079, 13.903], [-8.088, -18.438, 13.956], [-0.985, -2.748, 14.286], [-4.206, -7.137, 14.033], [-2.826, -0.566, 13.516], [-7.208, -13.691, 11.682], [-3.429, -18.14, 11.682], [-6.074, -7.016, 11.682], [-2.295, -11.466, 11.682], [-5.318, -15.915, 11.682], [-4.94, -0.341, 11.682], [-1.162, -4.791, 11.682], [-4.185, -9.241, 11.682], [-3.051, -2.566, 11.682], [-5.071, -11.893, 11.515], [-8.094, -16.343, 11.515], [-3.937, -5.219, 11.515], [-6.961, -9.668, 11.515], [-3.182, -14.118, 11.515], [-6.205, -18.568, 11.515], [-5.827, -2.994, 11.515], [-2.048, -7.444, 11.515], [-0.914, -0.769, 11.515], [-5.346, -14.032, 9.465], [-8.369, -18.482, 9.465], [-4.213, -7.357, 9.465], [-7.236, -11.807, 9.465], [-3.457, -16.257, 9.465], [-3.079, -0.683, 9.465], [-6.102, -5.132, 9.465], [-2.323, -9.582, 9.465], [-1.189, -2.907, 9.465], [-3.21, -12.235, 9.086], [-6.233, -16.684, 9.086], [-2.076, -5.56, 9.086], [-5.099, -10.01, 9.086], [-8.122, -14.46, 9.086], [-4.343, -18.909, 9.086], [-3.965, -3.335, 9.086], [-6.988, -7.785, 9.086], [-5.855, -1.11, 9.086], [-3.485, -14.373, 7.313], [-6.508, -18.823, 7.313], [-2.351, -7.698, 7.313], [-5.374, -12.148, 7.313], [-8.397, -16.598, 7.313], [-1.217, -1.024, 7.313], [-4.24, -5.474, 7.313], [-7.264, -9.923, 7.313], [-6.13, -3.249, 7.313], [-8.15, -12.576, 7.0], [-4.371, -17.026, 7.0], [-7.016, -5.901, 7.0], [-3.237, -10.351, 7.0], [-6.26, -14.801, 7.0], [-9.284, -19.251, 7.0], [-2.104, -3.676, 7.0], [-5.127, -8.126, 7.0], [-3.993, -1.452, 7.0]]}, "structure_after_dft": {"cell_A": [[-6.802, 0.0, 0.0], [-3.401, -20.024, 0.0], [0.0, 0.0, 28.593]], "symbols": ["Ti", "Ti", "S", "S", "S", "S", "S", "S", "Ti", "Ti", "S", "S", "S", "S", "S", "S", "Ti", "Ti", "S", "S", "S", "S", "S", "S", "Ti", "Ti", "S", "S", "S", "S", "S", "S", "Ti", "Ti", "S", "S", "S", "S", "S", "S", "Ti", "Ti", "S", "S", "S", "S", "S", "S", "Ti", "Ti", "S", "S", "S", "S", "S", "S", "Ti", "Ti", "S", "S", "S", "S", "S", "S", "Ti", "Ti", "Ti", "Ti", "Ti", "Ti", "Ti", "Ti", "Ti", "Ti", "Ti", "Ti", "Ti", "Ti", "Ti", "Ti", "Ti", "Ti", "Ti", "Ti", "Ti", "Ti", "Ti", "Ti", "Ti", "Ti", "Ti", "Ti", "Ti", "Ti", "Ti", "Ti", "Ti", "Ti", "Ti", "Ti", "Ti", "Ti", "Ti", "Ti", "Ti", "Ti", "Ti", "Ti", "Ti", "Ti", "Ti", "Ti", "Ti", "Ti", "Ti", "Ti", "Ti", "Ti", "Ti", "Ti", "Ti", "Ti", "Ti", "Ti", "Ti", "Ti", "Ti", "Ti", "Ti", "Ti", "Ti", "Ti", "Ti", "Ti", "Ti", "Ti"], "positions_A": [[-12.827, -25.979, 20.12], [-11.146, -23.629, 17.411], [-14.81, -25.004, 15.3], [-11.124, -24.992, 21.638], [-12.888, -22.981, 15.879], [-11.286, -21.995, 21.532], [-12.898, -23.539, 19.171], [-11.091, -25.987, 18.343], [-12.981, -21.014, 20.02], [-11.43, -18.754, 17.21], [-14.541, -20.307, 15.265], [-11.27, -19.957, 21.492], [-13.181, -17.699, 15.697], [-11.502, -17.044, 21.266], [-13.104, -18.578, 18.946], [-11.29, -21.098, 18.238], [-13.189, -16.02, 19.766], [-11.515, -13.454, 17.152], [-13.537, -14.635, 15.645], [-11.525, -15.011, 21.282], [-12.322, -11.975, 15.388], [-11.192, -12.037, 21.371], [-13.107, -13.48, 18.933], [-11.518, -16.052, 17.993], [-9.419, -25.987, 20.138], [-7.854, -23.621, 17.432], [-10.777, -24.995, 15.254], [-7.715, -24.981, 21.632], [-9.539, -22.47, 16.036], [-7.891, -21.989, 21.535], [-9.504, -23.529, 19.203], [-7.728, -25.982, 18.335], [-9.584, -21.008, 20.011], [-7.978, -18.772, 17.215], [-11.583, -20.331, 15.315], [-7.871, -19.951, 21.482], [-9.75, -17.776, 15.573], [-8.099, -17.027, 21.268], [-9.704, -18.586, 18.923], [-7.867, -21.1, 18.234], [-9.805, -16.028, 19.764], [-8.068, -13.607, 17.334], [-10.278, -14.722, 15.516], [-8.126, -14.995, 21.265], [-8.787, -12.162, 15.583], [-7.8, -12.042, 21.362], [-9.79, -13.497, 18.915], [-8.125, -16.059, 17.991], [-9.512, -10.952, 19.901], [-7.699, -8.407, 17.431], [-10.437, -9.556, 15.227], [-7.823, -10.01, 21.464], [-9.292, -7.05, 16.105], [-7.714, -7.008, 21.605], [-9.408, -8.45, 19.16], [-7.79, -10.884, 18.145], [-6.109, -10.945, 19.92], [-4.198, -8.419, 17.36], [-7.646, -9.553, 15.236], [-4.411, -10.002, 21.447], [-5.838, -7.552, 15.92], [-4.303, -6.998, 21.617], [-5.984, -8.459, 19.136], [-4.409, -10.916, 18.093], [-1.684, -13.983, 14.062], [-4.774, -18.313, 14.025], [-0.777, -7.232, 14.315], [-3.661, -11.669, 13.962], [-6.614, -16.161, 13.912], [0.511, -0.549, 13.971], [-2.607, -4.937, 14.115], [-5.642, -9.421, 14.076], [-4.47, -2.708, 14.289], [-7.212, -11.591, 13.79], [-3.218, -16.165, 13.71], [-5.939, -4.972, 13.453], [-2.204, -9.388, 13.41], [-5.152, -13.896, 13.902], [-8.091, -18.355, 13.899], [-0.97, -2.758, 14.198], [-4.058, -7.266, 14.259], [-2.841, -0.541, 13.513], [-7.208, -13.691, 11.683], [-3.429, -18.14, 11.683], [-6.074, -7.016, 11.683], [-2.295, -11.466, 11.683], [-5.318, -15.915, 11.683], [-4.94, -0.341, 11.683], [-1.162, -4.791, 11.683], [-4.185, -9.241, 11.683], [-3.051, -2.566, 11.683], [-5.071, -11.893, 11.504], [-8.094, -16.343, 11.504], [-3.937, -5.219, 11.504], [-6.961, -9.668, 11.504], [-3.182, -14.118, 11.504], [-6.205, -18.568, 11.504], [-5.827, -2.994, 11.504], [-2.048, -7.444, 11.504], [-0.914, -0.769, 11.504], [-5.346, -14.032, 9.509], [-8.369, -18.482, 9.509], [-4.213, -7.357, 9.509], [-7.236, -11.807, 9.509], [-3.457, -16.257, 9.509], [-3.079, -0.683, 9.509], [-6.102, -5.132, 9.509], [-2.323, -9.582, 9.509], [-1.189, -2.907, 9.509], [-3.21, -12.235, 9.181], [-6.233, -16.684, 9.181], [-2.076, -5.56, 9.181], [-5.099, -10.01, 9.181], [-8.122, -14.46, 9.181], [-4.343, -18.909, 9.181], [-3.965, -3.335, 9.181], [-6.988, -7.785, 9.181], [-5.855, -1.11, 9.181], [-3.485, -14.373, 7.364], [-6.508, -18.823, 7.364], [-2.351, -7.698, 7.364], [-5.374, -12.148, 7.364], [-8.397, -16.598, 7.364], [-1.217, -1.024, 7.364], [-4.24, -5.474, 7.364], [-7.264, -9.923, 7.364], [-6.13, -3.249, 7.364], [-8.15, -12.576, 7.022], [-4.371, -17.026, 7.022], [-7.016, -5.901, 7.022], [-3.237, -10.351, 7.022], [-6.26, -14.801, 7.022], [-9.284, -19.251, 7.022], [-2.104, -3.676, 7.022], [-5.127, -8.126, 7.022], [-3.993, -1.452, 7.022]]}}, {"contact_thickness": "10 planes", "contact_strains": [-0.0027, -0.0175], "area_A2": 136.2, "weight": 0.5, "values": {"electron_barrier_eV": 0.003, "hole_barrier_eV": 1.113, "work_function_of_slab_underside_eV": 4.195, "vacuum_level_change_on_adding_sheet_eV": 0.663, "rigid_work_of_separation_J_per_m2": 8.135, "spacing_between_outer_planes_A": 1.101}, "largest_force_eV_per_A": 0.015, "structure_from_learned_potential": {"cell_A": [[-6.802, 0.0, 0.0], [-3.401, -20.024, 0.0], [0.0, 0.0, 30.845]], "symbols": ["Ti", "Ti", "S", "S", "S", "S", "S", "S", "Ti", "Ti", "S", "S", "S", "S", "S", "S", "Ti", "Ti", "S", "S", "S", "S", "S", "S", "Ti", "Ti", "S", "S", "S", "S", "S", "S", "Ti", "Ti", "S", "S", "S", "S", "S", "S", "Ti", "Ti", "S", "S", "S", "S", "S", "S", "Ti", "Ti", "S", "S", "S", "S", "S", "S", "Ti", "Ti", "S", "S", "S", "S", "S", "S", "Ti", "Ti", "Ti", "Ti", "Ti", "Ti", "Ti", "Ti", "Ti", "Ti", "Ti", "Ti", "Ti", "Ti", "Ti", "Ti", "Ti", "Ti", "Ti", "Ti", "Ti", "Ti", "Ti", "Ti", "Ti", "Ti", "Ti", "Ti", "Ti", "Ti", "Ti", "Ti", "Ti", "Ti", "Ti", "Ti", "Ti", "Ti", "Ti", "Ti", "Ti", "Ti", "Ti", "Ti", "Ti", "Ti", "Ti", "Ti", "Ti", "Ti", "Ti", "Ti", "Ti", "Ti", "Ti", "Ti", "Ti", "Ti", "Ti", "Ti", "Ti", "Ti", "Ti", "Ti", "Ti", "Ti", "Ti", "Ti", "Ti", "Ti", "Ti", "Ti", "Ti", "Ti", "Ti", "Ti", "Ti", "Ti", "Ti", "Ti", "Ti", "Ti", "Ti", "Ti", "Ti", "Ti", "Ti", "Ti", "Ti", "Ti"], "positions_A": [[-14.459, -33.001, 22.282], [-12.668, -30.504, 19.693], [-15.199, -32.504, 17.851], [-12.758, -32.021, 23.786], [-14.33, -29.657, 18.091], [-12.674, -29.07, 23.802], [-14.342, -30.534, 21.418], [-12.863, -32.969, 20.313], [-14.393, -28.016, 22.338], [-12.747, -25.704, 19.766], [-12.734, -27.021, 17.576], [-12.69, -27.029, 23.832], [-14.466, -24.54, 18.415], [-12.759, -23.925, 23.846], [-14.432, -25.546, 21.514], [-12.682, -28.068, 20.524], [-14.468, -22.922, 22.341], [-12.878, -20.816, 19.524], [-12.71, -22.323, 17.503], [-12.769, -21.884, 23.819], [-14.609, -19.823, 17.883], [-12.789, -18.98, 23.593], [-14.534, -20.519, 21.226], [-12.763, -23.067, 20.572], [-11.056, -32.995, 22.281], [-9.172, -30.713, 19.678], [-12.479, -31.619, 16.245], [-9.368, -31.992, 23.767], [-10.827, -29.905, 18.135], [-9.277, -29.069, 23.803], [-10.961, -30.555, 21.375], [-9.363, -33.04, 20.556], [-10.98, -28.022, 22.334], [-9.3, -25.73, 19.77], [-9.147, -26.996, 17.564], [-9.293, -27.037, 23.838], [-11.036, -24.746, 18.432], [-9.36, -23.924, 23.837], [-11.025, -25.561, 21.495], [-9.283, -28.073, 20.539], [-11.063, -22.926, 22.343], [-9.478, -20.679, 19.526], [-9.641, -22.308, 17.578], [-9.368, -21.886, 23.833], [-11.421, -19.559, 18.036], [-9.393, -19.007, 23.567], [-11.154, -20.51, 21.228], [-9.373, -23.014, 20.585], [-11.079, -17.93, 22.116], [-9.172, -15.507, 19.591], [-10.024, -18.017, 16.265], [-9.377, -16.976, 23.654], [-10.976, -15.507, 17.891], [-9.367, -14.027, 23.728], [-11.015, -15.468, 21.252], [-9.392, -17.961, 20.278], [-7.684, -17.938, 22.126], [-6.071, -15.546, 19.63], [-7.35, -16.798, 17.952], [-5.965, -16.943, 23.642], [-7.527, -13.913, 18.25], [-5.963, -14.003, 23.781], [-7.649, -15.446, 21.386], [-5.979, -17.939, 20.376], [-2.86, -13.461, 17.497], [-5.344, -17.29, 16.589], [-0.754, -6.914, 16.05], [-4.396, -11.056, 16.109], [-7.433, -15.137, 16.264], [0.522, -0.272, 16.344], [-2.555, -4.739, 16.668], [-5.931, -9.046, 16.444], [-4.404, -2.618, 16.137], [-6.92, -11.941, 16.56], [-3.013, -15.808, 15.797], [-5.977, -4.751, 16.602], [-2.28, -9.193, 16.48], [-5.137, -14.09, 15.994], [-7.794, -18.12, 16.023], [-0.939, -2.585, 15.776], [-4.1, -6.995, 15.817], [-2.71, -0.298, 16.172], [-7.208, -13.691, 13.964], [-3.429, -18.14, 13.964], [-6.074, -7.016, 13.964], [-2.295, -11.466, 13.964], [-5.318, -15.915, 13.964], [-4.94, -0.341, 13.964], [-1.162, -4.791, 13.964], [-4.185, -9.241, 13.964], [-3.051, -2.566, 13.964], [-5.071, -11.893, 13.705], [-8.094, -16.343, 13.705], [-3.937, -5.219, 13.705], [-6.961, -9.668, 13.705], [-3.182, -14.118, 13.705], [-6.205, -18.568, 13.705], [-5.827, -2.994, 13.705], [-2.048, -7.444, 13.705], [-0.914, -0.769, 13.705], [-5.346, -14.032, 11.742], [-8.369, -18.482, 11.742], [-4.213, -7.357, 11.742], [-7.236, -11.807, 11.742], [-3.457, -16.257, 11.742], [-3.079, -0.683, 11.742], [-6.102, -5.132, 11.742], [-2.323, -9.582, 11.742], [-1.189, -2.907, 11.742], [-3.21, -12.235, 11.406], [-6.233, -16.684, 11.406], [-2.076, -5.56, 11.406], [-5.099, -10.01, 11.406], [-8.122, -14.46, 11.406], [-4.343, -18.909, 11.406], [-3.965, -3.335, 11.406], [-6.988, -7.785, 11.406], [-5.855, -1.11, 11.406], [-3.485, -14.373, 9.476], [-6.508, -18.823, 9.476], [-2.351, -7.698, 9.476], [-5.374, -12.148, 9.476], [-8.397, -16.598, 9.476], [-1.217, -1.024, 9.476], [-4.24, -5.474, 9.476], [-7.264, -9.923, 9.476], [-6.13, -3.249, 9.476], [-8.15, -12.576, 9.069], [-4.371, -17.026, 9.069], [-7.016, -5.901, 9.069], [-3.237, -10.351, 9.069], [-6.26, -14.801, 9.069], [-9.284, -19.251, 9.069], [-2.104, -3.676, 9.069], [-5.127, -8.126, 9.069], [-3.993, -1.452, 9.069], [-8.425, -14.714, 7.326], [-4.646, -19.164, 7.326], [-7.292, -8.04, 7.326], [-3.512, -12.49, 7.326], [-6.536, -16.939, 7.326], [-6.158, -1.365, 7.326], [-2.379, -5.815, 7.326], [-5.402, -10.265, 7.326], [-4.268, -3.59, 7.326], [-6.288, -12.917, 7.0], [-9.312, -17.367, 7.0], [-5.155, -6.243, 7.0], [-8.178, -10.692, 7.0], [-4.399, -15.142, 7.0], [-7.422, -19.592, 7.0], [-7.044, -4.018, 7.0], [-3.265, -8.468, 7.0], [-2.132, -1.793, 7.0]]}, "structure_after_dft": {"cell_A": [[-6.802, 0.0, 0.0], [-3.401, -20.024, 0.0], [0.0, 0.0, 30.845]], "symbols": ["Ti", "Ti", "S", "S", "S", "S", "S", "S", "Ti", "Ti", "S", "S", "S", "S", "S", "S", "Ti", "Ti", "S", "S", "S", "S", "S", "S", "Ti", "Ti", "S", "S", "S", "S", "S", "S", "Ti", "Ti", "S", "S", "S", "S", "S", "S", "Ti", "Ti", "S", "S", "S", "S", "S", "S", "Ti", "Ti", "S", "S", "S", "S", "S", "S", "Ti", "Ti", "S", "S", "S", "S", "S", "S", "Ti", "Ti", "Ti", "Ti", "Ti", "Ti", "Ti", "Ti", "Ti", "Ti", "Ti", "Ti", "Ti", "Ti", "Ti", "Ti", "Ti", "Ti", "Ti", "Ti", "Ti", "Ti", "Ti", "Ti", "Ti", "Ti", "Ti", "Ti", "Ti", "Ti", "Ti", "Ti", "Ti", "Ti", "Ti", "Ti", "Ti", "Ti", "Ti", "Ti", "Ti", "Ti", "Ti", "Ti", "Ti", "Ti", "Ti", "Ti", "Ti", "Ti", "Ti", "Ti", "Ti", "Ti", "Ti", "Ti", "Ti", "Ti", "Ti", "Ti", "Ti", "Ti", "Ti", "Ti", "Ti", "Ti", "Ti", "Ti", "Ti", "Ti", "Ti", "Ti", "Ti", "Ti", "Ti", "Ti", "Ti", "Ti", "Ti", "Ti", "Ti", "Ti", "Ti", "Ti", "Ti", "Ti", "Ti", "Ti", "Ti", "Ti"], "positions_A": [[-14.42, -33.105, 22.38], [-12.601, -30.608, 19.583], [-15.285, -32.492, 17.926], [-12.707, -32.086, 23.835], [-14.219, -29.837, 17.961], [-12.652, -29.138, 23.678], [-14.341, -30.634, 21.346], [-12.813, -33.072, 20.452], [-14.363, -28.136, 22.168], [-12.747, -25.644, 19.492], [-12.805, -27.154, 17.557], [-12.664, -27.103, 23.663], [-14.513, -24.527, 18.038], [-12.751, -24.177, 23.638], [-14.417, -25.68, 21.232], [-12.64, -28.16, 20.384], [-14.448, -23.157, 22.145], [-12.873, -20.757, 19.462], [-12.751, -22.177, 17.491], [-12.74, -22.141, 23.645], [-14.589, -19.739, 17.837], [-12.74, -19.183, 23.668], [-14.488, -20.635, 21.244], [-12.733, -23.163, 20.351], [-10.994, -33.113, 22.351], [-9.199, -30.743, 19.589], [-12.368, -33.253, 15.697], [-9.322, -32.086, 23.868], [-10.833, -30.019, 17.988], [-9.246, -29.13, 23.685], [-10.93, -30.655, 21.345], [-9.295, -33.135, 20.634], [-10.958, -28.134, 22.182], [-9.288, -25.738, 19.478], [-9.023, -27.222, 17.5], [-9.257, -27.095, 23.656], [-10.957, -24.811, 17.763], [-9.346, -24.168, 23.658], [-11.01, -25.663, 21.209], [-9.269, -28.181, 20.375], [-11.035, -23.156, 22.147], [-9.403, -20.543, 19.566], [-9.703, -22.049, 17.743], [-9.338, -22.133, 23.645], [-11.416, -19.396, 18.01], [-9.367, -19.193, 23.65], [-11.13, -20.652, 21.209], [-9.339, -23.168, 20.401], [-11.048, -18.106, 22.177], [-9.075, -15.574, 19.729], [-9.92, -17.856, 16.22], [-9.348, -17.158, 23.728], [-10.932, -15.572, 18.109], [-9.3, -14.105, 23.831], [-10.968, -15.584, 21.382], [-9.344, -18.075, 20.353], [-7.641, -18.12, 22.221], [-6.005, -15.588, 19.715], [-7.308, -16.809, 18.019], [-5.926, -17.15, 23.738], [-7.469, -13.995, 18.396], [-5.911, -14.1, 23.875], [-7.57, -15.592, 21.534], [-5.96, -18.06, 20.45], [-2.911, -13.496, 18.04], [-5.272, -17.305, 16.717], [-0.738, -7.073, 16.159], [-3.818, -11.6, 16.181], [-7.399, -15.111, 16.334], [0.454, -0.139, 16.372], [-2.657, -4.898, 16.354], [-5.749, -9.404, 16.389], [-4.52, -2.609, 16.313], [-7.158, -12.056, 16.719], [-3.024, -15.609, 15.943], [-5.769, -5.062, 16.143], [-2.252, -9.384, 16.364], [-5.134, -14.123, 16.207], [-7.715, -18.046, 16.017], [-0.85, -2.753, 16.01], [-4.048, -7.204, 15.737], [-2.674, -0.227, 16.159], [-7.208, -13.691, 13.98], [-3.429, -18.14, 13.98], [-6.074, -7.016, 13.98], [-2.295, -11.466, 13.98], [-5.318, -15.915, 13.98], [-4.94, -0.341, 13.98], [-1.162, -4.791, 13.98], [-4.185, -9.241, 13.98], [-3.051, -2.566, 13.98], [-5.071, -11.893, 13.708], [-8.094, -16.343, 13.708], [-3.937, -5.219, 13.708], [-6.961, -9.668, 13.708], [-3.182, -14.118, 13.708], [-6.205, -18.568, 13.708], [-5.827, -2.994, 13.708], [-2.048, -7.444, 13.708], [-0.914, -0.769, 13.708], [-5.346, -14.032, 11.762], [-8.369, -18.482, 11.762], [-4.213, -7.357, 11.762], [-7.236, -11.807, 11.762], [-3.457, -16.257, 11.762], [-3.079, -0.683, 11.762], [-6.102, -5.132, 11.762], [-2.323, -9.582, 11.762], [-1.189, -2.907, 11.762], [-3.21, -12.235, 11.446], [-6.233, -16.684, 11.446], [-2.076, -5.56, 11.446], [-5.099, -10.01, 11.446], [-8.122, -14.46, 11.446], [-4.343, -18.909, 11.446], [-3.965, -3.335, 11.446], [-6.988, -7.785, 11.446], [-5.855, -1.11, 11.446], [-3.485, -14.373, 9.524], [-6.508, -18.823, 9.524], [-2.351, -7.698, 9.524], [-5.374, -12.148, 9.524], [-8.397, -16.598, 9.524], [-1.217, -1.024, 9.524], [-4.24, -5.474, 9.524], [-7.264, -9.923, 9.524], [-6.13, -3.249, 9.524], [-8.15, -12.576, 9.179], [-4.371, -17.026, 9.179], [-7.016, -5.901, 9.179], [-3.237, -10.351, 9.179], [-6.26, -14.801, 9.179], [-9.284, -19.251, 9.179], [-2.104, -3.676, 9.179], [-5.127, -8.126, 9.179], [-3.993, -1.452, 9.179], [-8.425, -14.714, 7.375], [-4.646, -19.164, 7.375], [-7.292, -8.04, 7.375], [-3.512, -12.49, 7.375], [-6.536, -16.939, 7.375], [-6.158, -1.365, 7.375], [-2.379, -5.815, 7.375], [-5.402, -10.265, 7.375], [-4.268, -3.59, 7.375], [-6.288, -12.917, 7.019], [-9.312, -17.367, 7.019], [-5.155, -6.243, 7.019], [-8.178, -10.692, 7.019], [-4.399, -15.142, 7.019], [-7.422, -19.592, 7.019], [-7.044, -4.018, 7.019], [-3.265, -8.468, 7.019], [-2.132, -1.793, 7.019]]}}], "notes_on_the_results": {"notes": ["in the first cell, the contact's top atoms have rearranged, by up to 0.47 Å over the learned potential's relaxation and DFT's, while the slab's underside was held flat, so the barriers and the step in the vacuum level include any change that this makes in the contact", "in the first cell, the learned potential slid the contact's top layer out of its crystal's stacking, and DFT left it 0.7 Å out without trying the crystal's own, so the barriers and the step in the vacuum level include any change that this makes in the contact", "in the first cell, the atoms of the sheet's lowest plane lie from 1.15 to 2.02 Å over the contact's top plane, and the barriers are means over places that differ by up to 0.09 eV", "in the second cell, the contact's top atoms have rearranged, by up to 1.70 Å over the learned potential's relaxation and DFT's, while the slab's underside was held flat, so the barriers and the step in the vacuum level include any change that this makes in the contact", "in the second cell, the atoms of the sheet's lowest plane lie from −0.84 to 1.86 Å over the contact's top plane, and the barriers are means over places that differ by up to 0.30 eV", "in the slab's own method the sheet's conduction edge lies at −0.35 eV from the Fermi level, so with 0.1 eV of smearing electrons enter that band and hold the Fermi level there; the electron barrier uses HSE06's edge with its spin–orbit shift, which lies at +0.37 eV from that one", "a bond in the sheet has changed by over 10%, so the barriers only say where the free sheet's edges would lie"]}, "run_times": ["starting structure from the learned potential PET-MAD, 2 runs (136 to 154 atoms): 244 to 332 s each on 16 vCPUs (AMD EPYC).", "r²SCAN+rVV10 relaxation in our DFT code, 3 runs (136 to 154 atoms): 3,580 to 5,481 s each on 60 vCPUs (Intel Xeon).", "r²SCAN+rVV10 single point in our DFT code, 2 runs (136 to 154 atoms): 166 to 320 s each on 60 vCPUs (AMD EPYC, Intel Xeon).", "r²SCAN+rVV10 single points on the whole and its two parts in our DFT code, 2 runs (136 to 154 atoms): 815 to 818 s each on 60 vCPUs (Intel Xeon)."]}